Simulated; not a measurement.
{"series": "GaN with 12 X on cation sites and 12 Zr on cation sites, in a cell of 48 formula units, stress-free", "what_changes": "the element X", "about": "These values are gathered from the members' own records, and the series may have further members that aren't given here. A pair of members is compared in the methods that have both. The methods disagree on it if two put it in opposite orders, each by more than any stated margin, and it's otherwise too close to tell if one is within that margin. Signs are counted likewise. A percentage is null where the mean size is within the margin. Agreement between methods doesn't show that they're right.", "quantities": [{"quantity": "the rock salt phase's energy over the wurtzite phase's, in meV per formula unit", "methods_and_checks": ["DFT, from structures that the learned potential PET-MAD proposed. Each semilocal functional has its own relaxations, and any other method is a single point on those of r²SCAN+rVV10. Rock salt's cations are always quasi-random. The nearest checks against measurements follow, for r²SCAN+rVV10. The dopant's share past which rock salt is lower than wurtzite, against where it first appears in films: 33% off on 4 values (mark 25%). This missed our marks. It's 49% against 35 to 40% in AlScN, 37% against 58% in ZnMgO, and 19% against 30% in AlCrN."], "members": [{"member": "Mg", "r²SCAN+rVV10": 202.7, "r²SCAN": 254.4, "PBEsol": 174.9, "LDA": 164.4, "HSE06": 246.8}, {"member": "Ca", "r²SCAN+rVV10": 132.8, "r²SCAN": 173.7, "PBEsol": 121.5, "LDA": 103.6, "HSE06": 184.9}, {"member": "Zn", "r²SCAN+rVV10": 370.3, "r²SCAN": 422.9, "PBEsol": 350.6, "LDA": 352.9, "HSE06": 414.9}, {"member": "Be", "note": "Its own record lists a doubt. In r²SCAN, the rock salt phase distorted past our own limit of 0.40 Å rms. In PBEsol, the rock salt phase distorted past our own limit of 0.40 Å rms.", "r²SCAN+rVV10": 433.4, "LDA": 403.0, "HSE06": 455.6}, {"member": "Sr", "note": "No value, as the rock salt phase distorted past our own limit of 0.40 Å rms."}], "agreement": {"margin": 2.0, "all methods": {"on_each_member's_sign": {"agree": 4, "disagree": 0}, "on_each_pair's_order": {"agree": 6, "disagree": 0}}, "LDA against r²SCAN+rVV10": {"on_each_member's_sign": {"agree": 4, "disagree": 0}, "on_each_pair's_order": {"agree": 6, "disagree": 0}, "mean_difference": -28.8, "mean_absolute_difference_as_percent_of_the_mean_size": 10.1, "mean_absolute_difference_in_changes_between_members_as_percent_of_their_mean_size": 6.0}, "HSE06 against r²SCAN+rVV10": {"on_each_member's_sign": {"agree": 4, "disagree": 0}, "on_each_pair's_order": {"agree": 6, "disagree": 0}, "mean_difference": 40.8, "mean_absolute_difference_as_percent_of_the_mean_size": 14.3, "mean_absolute_difference_in_changes_between_members_as_percent_of_their_mean_size": 8.4}, "r²SCAN against r²SCAN+rVV10": {"on_each_member's_sign": {"agree": 3, "disagree": 0}, "on_each_pair's_order": {"agree": 3, "disagree": 0}, "mean_difference": 48.4, "mean_absolute_difference_as_percent_of_the_mean_size": 20.6, "mean_absolute_difference_in_changes_between_members_as_percent_of_their_mean_size": 4.9}, "PBEsol against r²SCAN+rVV10": {"on_each_member's_sign": {"agree": 3, "disagree": 0}, "on_each_pair's_order": {"agree": 3, "disagree": 0}, "mean_difference": -19.6, "mean_absolute_difference_as_percent_of_the_mean_size": 8.3, "mean_absolute_difference_in_changes_between_members_as_percent_of_their_mean_size": 6.9}}}, {"quantity": "the wurtzite phase's gap, in eV", "methods_and_checks": ["DFT, from structures that the learned potential PET-MAD proposed. Each semilocal functional has its own relaxations, and any other method is a single point on those of r²SCAN+rVV10. The gap counts a defect's level. The nearest checks against measurements follow. The HSE06 gap, against AlScN, AlBN, AlYN and ZnMgO films: 12% off on 13 values (mark 10%); the changes are 39% off; 7 of 8 go the right way. This missed our marks."], "members": [{"member": "Mg", "r²SCAN+rVV10": 2.21, "r²SCAN": 2.22, "PBEsol": 1.78, "LDA": 1.86, "HSE06": 2.96}, {"member": "Ca", "r²SCAN+rVV10": 1.79, "r²SCAN": 1.8, "PBEsol": 1.41, "LDA": 1.53, "HSE06": 2.54}, {"member": "Zn", "r²SCAN+rVV10": 1.8, "r²SCAN": 1.81, "PBEsol": 1.42, "LDA": 1.55, "HSE06": 2.61}, {"member": "Be", "r²SCAN+rVV10": 2.43, "r²SCAN": 2.49, "PBEsol": 2.02, "LDA": 1.97, "HSE06": 3.18}, {"member": "Sr", "r²SCAN+rVV10": 1.56, "r²SCAN": 1.57, "PBEsol": 1.19, "LDA": 1.28, "HSE06": 2.28}], "agreement": {"margin": 0.03, "all methods": {"on_each_member's_sign": {"agree": 5, "disagree": 0}, "on_each_pair's_order": {"agree": 9, "disagree": 0, "too_close_to_tell": 1}}, "r²SCAN against r²SCAN+rVV10": {"on_each_member's_sign": {"agree": 5, "disagree": 0}, "on_each_pair's_order": {"agree": 9, "disagree": 0, "too_close_to_tell": 1}, "mean_difference": 0.02, "mean_absolute_difference_as_percent_of_the_mean_size": 1.0, "mean_absolute_difference_in_changes_between_members_as_percent_of_their_mean_size": 4.6}, "PBEsol against r²SCAN+rVV10": {"on_each_member's_sign": {"agree": 5, "disagree": 0}, "on_each_pair's_order": {"agree": 9, "disagree": 0, "too_close_to_tell": 1}, "mean_difference": -0.394, "mean_absolute_difference_as_percent_of_the_mean_size": 20.1, "mean_absolute_difference_in_changes_between_members_as_percent_of_their_mean_size": 6.9}, "LDA against r²SCAN+rVV10": {"on_each_member's_sign": {"agree": 5, "disagree": 0}, "on_each_pair's_order": {"agree": 9, "disagree": 0, "too_close_to_tell": 1}, "mean_difference": -0.32, "mean_absolute_difference_as_percent_of_the_mean_size": 16.3, "mean_absolute_difference_in_changes_between_members_as_percent_of_their_mean_size": 23.6}, "HSE06 against r²SCAN+rVV10": {"on_each_member's_sign": {"agree": 5, "disagree": 0}, "on_each_pair's_order": {"agree": 9, "disagree": 0, "too_close_to_tell": 1}, "mean_difference": 0.756, "mean_absolute_difference_as_percent_of_the_mean_size": 38.6, "mean_absolute_difference_in_changes_between_members_as_percent_of_their_mean_size": 8.3}}}, {"quantity": "the barrier to uniform reversal by the layered hexagonal structure, in meV per formula unit", "methods_and_checks": ["DFT, from structures that the learned potential PET-MAD proposed. Each semilocal functional has its own relaxations, and any other method is a single point on those of r²SCAN+rVV10. A barrier is its top over the starting state, so it leaves out the larger climb from any lower structure on the way. Barriers have no measured values. The nearest checks against measurements follow, for r²SCAN+rVV10. The steepest slope of a uniform reversal's energy against its polarisation, in stress-free cells, against alloy films' coercive fields: 4.0 times as large on 9 values (mark 50%). This missed our marks. In clamped AlScN it's 6 times. Films switch by nuclei and moving walls. That slope's relative changes, against those of coercive fields: the changes are 39% off; 12 of 14 go the right way. This met our marks."], "members": [{"member": "Mg", "r²SCAN+rVV10": 119.9, "r²SCAN": 129.8, "PBEsol": 102.8, "LDA": 101.8, "HSE06": 123.5}, {"member": "Ca", "r²SCAN+rVV10": 126.1, "r²SCAN": 136.2, "PBEsol": 109.1, "LDA": 103.5, "HSE06": 136.0}, {"member": "Zn", "r²SCAN+rVV10": 192.1, "r²SCAN": 200.0, "PBEsol": 175.3, "LDA": 181.5, "HSE06": 191.2}, {"member": "Be", "r²SCAN+rVV10": 219.5, "r²SCAN": 221.6, "PBEsol": 201.7, "LDA": 209.5, "HSE06": 216.1}, {"member": "Sr", "note": "Its own record lists a doubt. In r²SCAN, the reversed state of the route by the layered hexagonal structure had 1 of its 24 columns turn back.", "r²SCAN+rVV10": 196.6, "PBEsol": 173.5, "LDA": 176.5, "HSE06": 196.2}], "agreement": {"margin": 2.0, "all methods": {"on_each_member's_sign": {"agree": 5, "disagree": 0}, "on_each_pair's_order": {"agree": 8, "disagree": 1, "too_close_to_tell": 1}}, "PBEsol against r²SCAN+rVV10": {"on_each_member's_sign": {"agree": 5, "disagree": 0}, "on_each_pair's_order": {"agree": 9, "disagree": 0, "too_close_to_tell": 1}, "mean_difference": -18.4, "mean_absolute_difference_as_percent_of_the_mean_size": 10.7, "mean_absolute_difference_in_changes_between_members_as_percent_of_their_mean_size": 5.0}, "LDA against r²SCAN+rVV10": {"on_each_member's_sign": {"agree": 5, "disagree": 0}, "on_each_pair's_order": {"agree": 8, "disagree": 1, "too_close_to_tell": 1}, "mean_difference": -16.3, "mean_absolute_difference_as_percent_of_the_mean_size": 9.5, "mean_absolute_difference_in_changes_between_members_as_percent_of_their_mean_size": 12.9}, "HSE06 against r²SCAN+rVV10": {"on_each_member's_sign": {"agree": 5, "disagree": 0}, "on_each_pair's_order": {"agree": 10, "disagree": 0}, "mean_difference": 1.76, "mean_absolute_difference_as_percent_of_the_mean_size": 2.1, "mean_absolute_difference_in_changes_between_members_as_percent_of_their_mean_size": 11.5}, "r²SCAN against r²SCAN+rVV10": {"on_each_member's_sign": {"agree": 4, "disagree": 0}, "on_each_pair's_order": {"agree": 6, "disagree": 0}, "mean_difference": 7.5, "mean_absolute_difference_as_percent_of_the_mean_size": 4.6, "mean_absolute_difference_in_changes_between_members_as_percent_of_their_mean_size": 7.1}}}, {"quantity": "the barrier on the lowest free path found, in meV per formula unit", "methods_and_checks": ["DFT, from structures that the learned potential PET-MAD proposed. Each semilocal functional has its own relaxations, and any other method is a single point on those of r²SCAN+rVV10. A barrier is its top over the starting state, so it leaves out the larger climb from any lower structure on the way. On a free path the rows of atoms needn't reverse in step, so its barrier depends on the cell's size. The main method is r²SCAN+rVV10. The other methods have only the saddle that is highest in the main one. Barriers have no measured values. The nearest checks against measurements follow, for r²SCAN+rVV10. The steepest slope of a uniform reversal's energy against its polarisation, in stress-free cells, against alloy films' coercive fields: 4.0 times as large on 9 values (mark 50%). This missed our marks. In clamped AlScN it's 6 times. Films switch by nuclei and moving walls. That slope's relative changes, against those of coercive fields: the changes are 39% off; 12 of 14 go the right way. This met our marks."], "members": [{"member": "Mg", "r²SCAN+rVV10": 69.5, "r²SCAN": 68.5, "PBEsol": 64.3, "LDA": 66.3, "HSE06": 67.2}, {"member": "Ca", "r²SCAN+rVV10": 40.1, "r²SCAN": 40.8, "PBEsol": 37.2, "LDA": 36.2, "HSE06": 40.0}, {"member": "Zn", "r²SCAN+rVV10": 71.4, "r²SCAN": 66.5, "PBEsol": 65.4, "LDA": 70.4, "HSE06": 62.7}, {"member": "Be", "r²SCAN+rVV10": 63.9, "r²SCAN": 60.3, "PBEsol": 61.7, "LDA": 64.8, "HSE06": 59.1}, {"member": "Sr", "r²SCAN+rVV10": 26.8, "r²SCAN": 23.2, "PBEsol": 24.6, "LDA": 26.9, "HSE06": 19.9}], "agreement": {"margin": 2.0, "all methods": {"on_each_member's_sign": {"agree": 5, "disagree": 0}, "on_each_pair's_order": {"agree": 8, "disagree": 1, "too_close_to_tell": 1}}, "r²SCAN against r²SCAN+rVV10": {"on_each_member's_sign": {"agree": 5, "disagree": 0}, "on_each_pair's_order": {"agree": 9, "disagree": 0, "too_close_to_tell": 1}, "mean_difference": -2.48, "mean_absolute_difference_as_percent_of_the_mean_size": 5.1, "mean_absolute_difference_in_changes_between_members_as_percent_of_their_mean_size": 11.6}, "PBEsol against r²SCAN+rVV10": {"on_each_member's_sign": {"agree": 5, "disagree": 0}, "on_each_pair's_order": {"agree": 9, "disagree": 0, "too_close_to_tell": 1}, "mean_difference": -3.7, "mean_absolute_difference_as_percent_of_the_mean_size": 6.8, "mean_absolute_difference_in_changes_between_members_as_percent_of_their_mean_size": 8.9}, "LDA against r²SCAN+rVV10": {"on_each_member's_sign": {"agree": 5, "disagree": 0}, "on_each_pair's_order": {"agree": 8, "disagree": 0, "too_close_to_tell": 2}, "mean_difference": -1.42, "mean_absolute_difference_as_percent_of_the_mean_size": 3.3, "mean_absolute_difference_in_changes_between_members_as_percent_of_their_mean_size": 10.9}, "HSE06 against r²SCAN+rVV10": {"on_each_member's_sign": {"agree": 5, "disagree": 0}, "on_each_pair's_order": {"agree": 9, "disagree": 0, "too_close_to_tell": 1}, "mean_difference": -4.56, "mean_absolute_difference_as_percent_of_the_mean_size": 8.4, "mean_absolute_difference_in_changes_between_members_as_percent_of_their_mean_size": 18.4}}}, {"quantity": "the polarisation that reverses by the layered hexagonal structure, in μC/cm²", "methods_and_checks": ["DFT, from structures that the learned potential PET-MAD proposed. Each semilocal functional has its own relaxations, and any other method is a single point on those of r²SCAN+rVV10. The nearest checks against measurements follow, for r²SCAN+rVV10. The polarisation, against the remanent one of AlScN, AlBN, AlYN, AlGdN, GaScN and ZnMgO films: 7% off on 15 values (mark 10%); the changes are 37% off; 6 of 6 go the right way. This met our marks."], "members": [{"member": "Mg", "r²SCAN+rVV10": 106.0, "r²SCAN": 106.8, "PBEsol": 105.8, "LDA": 106.2}, {"member": "Ca", "r²SCAN+rVV10": 95.3, "r²SCAN": 96.5, "PBEsol": 96.1, "LDA": 95.3}, {"member": "Zn", "r²SCAN+rVV10": 111.9, "r²SCAN": 112.2, "PBEsol": 111.7, "LDA": 112.3}, {"member": "Be", "r²SCAN+rVV10": 107.4, "r²SCAN": 107.5, "PBEsol": 106.4, "LDA": 107.6}, {"member": "Sr", "note": "Its own record lists a doubt. In r²SCAN, the reversed state of the route by the layered hexagonal structure had 1 of its 24 columns turn back.", "r²SCAN+rVV10": 97.1, "PBEsol": 97.9, "LDA": 99.0}], "agreement": {"margin": 0.3, "all methods": {"on_each_member's_sign": {"agree": 5, "disagree": 0}, "on_each_pair's_order": {"agree": 10, "disagree": 0}}, "PBEsol against r²SCAN+rVV10": {"on_each_member's_sign": {"agree": 5, "disagree": 0}, "on_each_pair's_order": {"agree": 10, "disagree": 0}, "mean_difference": 0.04, "mean_absolute_difference_as_percent_of_the_mean_size": 0.6, "mean_absolute_difference_in_changes_between_members_as_percent_of_their_mean_size": 10.6}, "LDA against r²SCAN+rVV10": {"on_each_member's_sign": {"agree": 5, "disagree": 0}, "on_each_pair's_order": {"agree": 10, "disagree": 0}, "mean_difference": 0.54, "mean_absolute_difference_as_percent_of_the_mean_size": 0.5, "mean_absolute_difference_in_changes_between_members_as_percent_of_their_mean_size": 9.2}, "r²SCAN against r²SCAN+rVV10": {"on_each_member's_sign": {"agree": 4, "disagree": 0}, "on_each_pair's_order": {"agree": 6, "disagree": 0}, "mean_difference": 0.6, "mean_absolute_difference_as_percent_of_the_mean_size": 0.6, "mean_absolute_difference_in_changes_between_members_as_percent_of_their_mean_size": 7.4}}}]}